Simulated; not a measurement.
{"material": "AlN with Mg on 16.7% of the cation sites and Zr on 16.7% of the cation sites, as a (0001) film at +2% biaxial strain", "wanted": "its permittivity, stiffness and piezoelectric constants", "series": ["AlN with 8 Mg on cation sites and 8 X on cation sites, in a cell of 48 formula units, as a film at +2% strain: the element X changes", "AlN with n Mg on cation sites and n Zr on cation sites, in a cell of 48 formula units, as a film at +2% strain: the number n changes", "AlN with 8 Mg on cation sites and 8 Zr on cation sites, in a cell of 48 formula units, as a film: the strain changes", "AlN with 8 X on cation sites and 8 Zr on cation sites, in a cell of 48 formula units, as a film at +2% strain: the element X changes"], "method": "Plane-wave PAW DFT in our DFT code, at 0 K, in a neutral periodic cell of 48 formula units, Al32Mg8Zr8N48, with a smooth cutoff centred at 570 eV (510 in HSE06). Structures were searched with the learned potential PET-MAD, and relaxed on the forces of r²SCAN+rVV10. The cations are in one fixed quasi-random arrangement. The film is a bulk cell with no surfaces, whose plane is held at this strain from the same composition's stress-free wurtzite phase (positive is tensile). Its height is free. Values in r²SCAN, PBEsol and LDA are each relaxed again in that functional, on its own lattice. Gaps are between the last filled and the first empty level on four k-points that include Γ, after a search for lower electronic states, and HSE06's are on the r²SCAN+rVV10 structures. Optical permittivities and Born charges are by perturbation theory, on k-points that our DFT code refines. The ions' harmonic response, the stiffness and the Berry phases are by finite differences on the k-point (¼, ¼, ¼).", "definitions": "Permittivities are relative and at fixed strain, stiffnesses are at fixed field, and piezoelectric constants are the proper ones. All are those of one domain, with no part from moving walls, hopping defects or a change of phase. Axis 3 is c, from a cation to the anion that it bonds along c, and the tensors are averaged about it. d33f = e33/C33 and e31f = e31 − e33·C13/C33 are a clamped film's, kt² = e33²/(e33² + ε₀·ε33·C33), and the sound speed is the longitudinal one at open circuit. Stiffnesses are the slopes of the stress in the strained state, and C13 is that of σ3. The effective polar frequency is that at which one vibration with all the Born charges' strength would give the ions' part of the permittivity. The shifts are means along axis 3, for a field or a strain along it, and linearity is tested only there. Coordinations are Hoppe's effective ones.", "known_errors": ["Mean errors of r²SCAN+rVV10 against measurements at room temperature, with marks that were set beforehand: undoped wurtzites' stiffness, 5% on 15 values (mark 10%); undoped wurtzites' piezoelectric constants, 17% on 6 values (mark 20%); undoped wurtzites' static permittivity, 8% on 5 values (mark 15%); AlScN's stiffness, 5% on 14 values (mark 10%) and 8% on 6 changes with doping (mark 50%); AlScN's piezoelectric constants e, 10% on 11 values (mark 20%) and 22% on 2 changes with doping (mark 50%); AlScN's piezoelectric constants d, 13% on 7 values (mark 30%); d33 in wurtzite alloys other than AlScN, 57% on 4 values (mark 30%), which misses; their gain in d33, 37% on 6 changes with doping (mark 50%); AlN alloys' coupling, 36% on 7 values (mark 30%) and 65% on 2 changes with doping (mark 50%), which misses; AlN alloys' sound speed, 6% on 5 values (mark 7%) and 20% on 3 changes with doping (mark 50%); AlN alloys' static permittivity, 19% on 8 values (mark 20%); wurtzites' optical permittivity, 12% on 11 values (mark 10%) and 37% on 5 changes with doping (mark 50%), which misses.", "For AlN and its alloys alone, the sizes were off by these amounts: static permittivity −35 to +15% (9 values); constants e −13 to +24% (14 values); constants d −22 to +28% (9 values); coupling −4 to +94% (7 values); stiffness −16 to +14% (19 values); optical permittivity −6 to −3% (3 values).", "Most alloys' measured values are films' or resonators', and laboratories differ by up to about half, so that error may not all be the method's. Strained films, GaN's piezoelectric constants and hosts other than AlN, GaN and ZnO weren't checked against measurements.", "Against denser k-meshes, in three alloys, the semilocal permittivities, stiffnesses and e33 moved by 0.2% at most, and the shears' e by under 2%.", "In 8 polar cells VASP, along our DFT code's patterns of shifts, differed on average by 12.6% in the ions' part of ε33, 1.2% in e33 and 0.3% in C33.", "In 12 nitride alloys, the standard deviation between two or three quasi-random arrangements was 0 to 8% in e33, 1 to 12% in d33f and 0 to 5% in ε33."], "phases": {"wurtzite": {"static_permittivity_33": {"r²SCAN+rVV10": 14.28, "r²SCAN": 14.21, "PBEsol": 15.61, "LDA": 15.39}, "static_permittivity_11": {"r²SCAN+rVV10": 9.72, "r²SCAN": 9.76, "PBEsol": 10.31, "LDA": 10.09}, "optical_permittivity_33": {"r²SCAN+rVV10": 5.2, "r²SCAN": 5.17, "PBEsol": 5.75, "LDA": 5.66}, "optical_permittivity_11": {"r²SCAN+rVV10": 4.97, "r²SCAN": 4.94, "PBEsol": 5.43, "LDA": 5.36}, "e33_C_per_m2": {"r²SCAN+rVV10": 3.04, "r²SCAN": 2.95, "PBEsol": 3.26, "LDA": 3.38}, "e31_C_per_m2": {"r²SCAN+rVV10": -0.63, "r²SCAN": -0.59, "PBEsol": -0.68, "LDA": -0.73}, "e15_C_per_m2": {"r²SCAN+rVV10": -0.16, "r²SCAN": -0.15, "PBEsol": -0.18, "LDA": -0.2}, "d33f_pm_per_V": {"r²SCAN+rVV10": 16.48, "r²SCAN": 15.83, "PBEsol": 20.48, "LDA": 20.4}, "e31f_C_per_m2": {"r²SCAN+rVV10": -2.6, "r²SCAN": -2.43, "PBEsol": -3.11, "LDA": -3.31}, "thickness_coupling_kt2_percent": {"r²SCAN+rVV10": 28.4, "r²SCAN": 27.0, "PBEsol": 32.6, "LDA": 33.6}, "C33_GPa": {"r²SCAN+rVV10": 184, "r²SCAN": 186, "PBEsol": 159, "LDA": 166}, "C11_GPa": {"r²SCAN+rVV10": 287, "r²SCAN": 285, "PBEsol": 271, "LDA": 285}, "C12_GPa": {"r²SCAN+rVV10": 125, "r²SCAN": 121, "PBEsol": 124, "LDA": 133}, "C13_GPa": {"r²SCAN+rVV10": 119, "r²SCAN": 116, "PBEsol": 119, "LDA": 127}, "C44_GPa": {"r²SCAN+rVV10": 110, "r²SCAN": 110, "PBEsol": 103, "LDA": 108}, "sound_speed_along_c_km_per_s": {"r²SCAN+rVV10": 8.4, "r²SCAN": 8.39, "PBEsol": 8.05, "LDA": 8.17}, "gap_eV": {"r²SCAN+rVV10": 2.16, "r²SCAN": 2.2, "PBEsol": 1.78, "LDA": 1.72, "HSE06": 2.95}, "lattice_constants_A": {"r²SCAN+rVV10": [3.308, 4.924], "r²SCAN": [3.312, 4.94], "PBEsol": [3.316, 4.905], "LDA": [3.291, 4.855]}, "what_explains_them_in_r²SCAN+rVV10": {"c_over_a": 1.489, "mean_u": 0.4012, "least_and_most_buckling_of_a_column_A": [0.27, 0.6], "volume_per_cation_site_A3": 23.33, "density_g_per_cm3": 3.647, "by_element": {"Al": {"coordination": 3.9, "bond_A": 1.917, "bader_charge_e": 2.49, "born_charge_11_33_e": [2.62, 2.79], "shift_against_N_pm_per_MV_per_cm": 0.3, "shift_against_N_pm_per_percent_of_strain": 1.28}, "Mg": {"coordination": 4.0, "bond_A": 2.084, "bader_charge_e": 1.7, "born_charge_11_33_e": [1.84, 2.06], "shift_against_N_pm_per_MV_per_cm": 0.43, "shift_against_N_pm_per_percent_of_strain": 2.03}, "Zr": {"coordination": 4.0, "bond_A": 2.08, "bader_charge_e": 2.3, "born_charge_11_33_e": [3.82, 4.34], "shift_against_N_pm_per_MV_per_cm": 0.61, "shift_against_N_pm_per_percent_of_strain": 2.54}, "N": {"coordination": 3.8, "bond_A": 1.959, "bader_charge_e": -2.33, "born_charge_11_33_e": [-2.69, -2.93]}}, "mean_stress_in_the_plane_GPa": 5.8, "effective_polar_frequency_11_33_per_cm": [580, 454], "ions'_part_of_the_permittivity_33": {"linear": 9.08, "between fields of ±1 MV/cm": 9.06}, "with_the_ions_clamped": {"e33_C_per_m2": -0.34, "C33_GPa": 359}, "ions'_part_of_e33_C_per_m2": {"linear": 3.38, "between strains of ±0.5%": 3.38}}}}, "changes": {"from": "AlN with Mg on 16.7% of the cation sites and Zr on 16.7% of the cation sites, as a (0001) film at 0% biaxial strain", "the wurtzite phase's static permittivity along c": {"r²SCAN+rVV10": 1.49, "r²SCAN": 1.43, "PBEsol": 1.86, "LDA": 1.85, "methods_agree_on_the_sign": "yes"}, "the wurtzite phase's e33, in C/m²": {"r²SCAN+rVV10": 0.67, "r²SCAN": 0.66, "PBEsol": 0.77, "LDA": 0.76, "methods_agree_on_the_sign": "yes"}, "the wurtzite phase's d33 with its plane clamped, in pm/V": {"r²SCAN+rVV10": 6.31, "r²SCAN": 6.05, "PBEsol": 8.51, "LDA": 8.28, "methods_agree_on_the_sign": "yes"}, "the wurtzite phase's thickness coupling kt², in %": {"r²SCAN+rVV10": 10.9, "r²SCAN": 10.5, "PBEsol": 12.9, "LDA": 12.7, "methods_agree_on_the_sign": "yes"}, "the wurtzite phase's C33, in GPa": {"r²SCAN+rVV10": -49, "r²SCAN": -48, "PBEsol": -49, "LDA": -50, "methods_agree_on_the_sign": "yes"}}, "r²SCAN+rVV10_structure_of_the_wurtzite_phase": {"cell_A": [[9.924, 0.0, 0.0], [0.0, 11.459, 0.0], [0.0, 0.0, 9.849]], "fractional_positions": {"Al": "0.9936 0.0094 0.0008; 0.1663 0.2404 0.0042; 0.0023 0.1603 0.2528; 0.9923 0.0065 0.5045; 0.1584 0.2498 0.5044; 0.9982 0.1700 0.7520; 0.1681 0.4079 0.7499; 0.9950 0.6735 0.2584; 0.1619 0.9312 0.2534; 0.9939 0.4957 0.5162; 0.9876 0.6693 0.7469; 0.1649 0.9336 0.7521; 0.3307 0.1673 0.2592; 0.5053 0.4021 0.2553; 0.5075 0.2448 0.5129; 0.3384 0.4931 0.0074; 0.5054 0.7538 0.9916; 0.5055 0.9273 0.2591; 0.5138 0.7563 0.5109; 0.4995 0.9144 0.7510; 0.8325 0.2384 0.9974; 0.6663 0.1571 0.2568; 0.6704 0.9966 0.5037; 0.8322 0.2432 0.5073; 0.6721 0.1599 0.7477; 0.8252 0.4097 0.7501; 0.6577 0.4988 0.9929; 0.8353 0.9249 0.2559; 0.6732 0.5010 0.5123; 0.8289 0.7555 0.5068; 0.6712 0.6684 0.7574; 0.8360 0.9236 0.7541", "Mg": "0.1632 0.4065 0.2450; 0.3387 0.0010 0.0010; 0.3393 0.0042 0.4914; 0.3296 0.1604 0.7368; 0.5041 0.4168 0.7422; 0.3429 0.6643 0.7547; 0.6694 0.9939 0.9971; 0.8286 0.7630 0.9931", "Zr": "0.9981 0.4959 0.9797; 0.1583 0.7630 0.9795; 0.1642 0.7596 0.5079; 0.5003 0.2475 0.9818; 0.3356 0.6710 0.2283; 0.3317 0.4904 0.4908; 0.8342 0.4083 0.2474; 0.6725 0.6705 0.2379", "N": "0.9976 0.0030 0.1967; 0.1626 0.2339 0.1959; 0.9944 0.1674 0.4457; 0.1453 0.4143 0.4543; 0.9989 0.0079 0.6949; 0.1491 0.2543 0.6940; 0.9989 0.1728 0.9461; 0.1804 0.4090 0.9509; 0.9948 0.5159 0.1920; 0.1523 0.7608 0.2055; 0.9889 0.6601 0.4558; 0.1465 0.9244 0.4440; 0.9956 0.4980 0.7154; 0.1525 0.7578 0.7200; 0.9914 0.6668 0.9371; 0.1536 0.9341 0.9452; 0.3346 0.0012 0.2228; 0.5043 0.2431 0.2032; 0.3329 0.1909 0.4517; 0.5218 0.4098 0.4507; 0.3330 0.9818 0.6979; 0.5158 0.2419 0.7031; 0.3234 0.1715 0.9491; 0.4971 0.4269 0.9525; 0.3473 0.4899 0.2096; 0.5053 0.7675 0.1904; 0.3465 0.6751 0.4473; 0.5190 0.9089 0.4475; 0.3188 0.4939 0.6933; 0.5169 0.7496 0.6990; 0.3382 0.6608 0.9810; 0.5001 0.9045 0.9400; 0.6699 0.9996 0.2101; 0.8336 0.2344 0.1940; 0.6704 0.1639 0.4504; 0.8335 0.4142 0.4586; 0.6706 0.9980 0.6963; 0.8337 0.2491 0.6979; 0.6793 0.1655 0.9387; 0.8166 0.4057 0.9519; 0.6579 0.4895 0.1915; 0.8445 0.7613 0.2086; 0.6710 0.6638 0.4506; 0.8363 0.9172 0.4513; 0.6824 0.5087 0.7008; 0.8316 0.7540 0.6996; 0.6597 0.6599 0.9568; 0.8486 0.9273 0.9399"}}, "run_times": ["one phase's search with PET-MAD, and its r²SCAN+rVV10 relaxations in our DFT code (96 atoms): 170 s on 4 vCPUs (AMD EPYC).", "one phase's search with PET-MAD, and its r²SCAN+rVV10 relaxations in our DFT code (96 atoms): 181 s on 8 vCPUs (AMD EPYC).", "one phase's r²SCAN+rVV10 relaxations in our DFT code as a clamped film, with starts and steps from PET-MAD (96 atoms): 139 s on 8 vCPUs (Intel Xeon).", "r²SCAN+rVV10 relaxations and responses to fields and strains, for 1 phase, in our DFT code (96 atoms): 612 s on 16 vCPUs (AMD EPYC).", "the phases relaxed again in r²SCAN, in our DFT code, with steps from PET-MAD (96 atoms): 93 s on 8 vCPUs (Intel Xeon).", "r²SCAN relaxations and responses to fields and strains, for 1 phase, in our DFT code (96 atoms): 488 s on 16 vCPUs (AMD EPYC).", "the phases relaxed again in PBEsol, in our DFT code, with steps from PET-MAD (96 atoms): 185 s on 8 vCPUs (Intel Xeon).", "PBEsol relaxations and responses to fields and strains, for 1 phase, in our DFT code (96 atoms): 488 s on 16 vCPUs (Intel Xeon).", "the phases relaxed again in LDA, in our DFT code, with steps from PET-MAD (96 atoms): 132 s on 8 vCPUs (Intel Xeon).", "LDA relaxations and responses to fields and strains, for 1 phase, in our DFT code (96 atoms): 337 s on 16 vCPUs (Intel Xeon).", "HSE06 single points in our DFT code, with a search for lower electronic states (96 atoms): 238 s on 16 vCPUs (Intel Xeon)."]}